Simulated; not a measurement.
{"formula": "LiSr2PuSe4", "space_group": "P2/m", "property": "relaxed structure and formation energy", "method": {"name": "r²SCAN+rVV10", "program": "dft", "known_error": "On compounds of Pa to Cm in our tests, with or without rVV10, it missed over 50 measured formation enthalpies by 0.07 to 0.08 eV per atom and 147 volumes by 2.2% on average."}, "notes": ["A learned potential took the relaxation's first steps, and DFT finished it. No distortion of lower symmetry was looked for, except any that an order of spins or orbitals brings, so the crystal may be unstable against one.", "The values with spin–orbit coupling rest on a further run, with no atom moved and the spins started along c. All the others leave it out. With Pa to Cm we haven't tested the coupling's effect on the formation energy against measurement, and it can differ much between functionals and between programs.", "The hull is built from a list of measured and predicted phases of these elements, in the same method. Most of those were relaxed by a learned potential and then loosely by DFT, which in a few left the potential's cell as it was.", "In our tests the cohesive energies of Th to Cm missed by up to 1 eV per atom.", "The density takes Pu's mass number as 244.", "A label such as Sr1 counts that element's sites, in the structure's order.", "Our list of phases has no other structure of this formula, so none was compared.", "A partly filled 5f shell has several states in r²SCAN, and a calculation can end in one that is up to 0.1 eV per atom above the lowest, with another gap and another ranking of the magnetic orders.", "The moments on plutonium are the spins alone, without the orbital moment, which opposes the spin and is usually as large or larger. The real moments on plutonium, and their order, may be quite different, or they may vanish. With five 5f electrons plutonium's real moment is about 1 μB at most, and with six it is zero, so a larger spin here doesn't mean a larger real moment.", "Plutonium has no stable isotope, so this crystal is radioactive.", "r²SCAN+rVV10 can choose the wrong magnetic order, or give one to a crystal that really has none."], "caution": "Some of these results are doubtful; see the notes after them.", "structure": {"cell": {"a": 7.318, "b": 4.31, "c": 7.351, "beta": 109.02}, "sites": [["Li", "1a", 0, 0, 0], ["Sr", "1f", 0, 0.5, 0.5], ["Sr", "1g", 0.5, 0, 0.5], ["Pu", "1e", 0.5, 0.5, 0], ["Se", "2m", 0.2547, 0, 0.7693], ["Se", "2n", 0.2479, 0.5, 0.2337]], "relaxed_in": "r²SCAN+rVV10", "before_relaxation": {"source": "a calculated one from the Alexandria database", "space_group": "P2/m", "cell": {"a": 7.371, "b": 4.319, "c": 7.392, "beta": 109.14}, "sites": [["Li", "1a", 0, 0, 0], ["Sr", "1f", 0, 0.5, 0.5], ["Sr", "1g", 0.5, 0, 0.5], ["Pu", "1e", 0.5, 0.5, 0], ["Se", "2m", 0.2579, 0, 0.7718], ["Se", "2n", 0.2476, 0.5, 0.2311]]}}, "values": {"formation_energy_eV_per_atom": -2.011, "energy_above_hull_meV_per_atom": 54, "cohesive_energy_eV_per_atom": 4.51, "band_gap_eV": 0.74, "gap_is_direct": false, "least_direct_gap_eV": 0.81, "density_g_per_cm3": 5.62, "volume_Å3_per_atom": 27.4, "magnetic_order": "antiferromagnetic", "kind_of_order_is_decided_in_this_method": false, "net_moment_μB_per_formula_unit": 0.0, "formation_energy_with_spin_orbit_eV_per_atom": -2.0, "band_gap_with_spin_orbit_eV": 0.65, "dimensions_of_bonding": 3, "is_polar": false, "nearest_neighbours_Å": {"Li–Se": 2.9, "Pu–Se": 2.9, "Sr–Se": 3.07}, "neighbours": {"Li": "6 Se (2 at 2.90 and 4 at 2.98 Å) [LiSe₆ octahedron]", "Sr1": "6 Se (2 at 3.07 and 4 at 3.10 Å) [SrSe₆ octahedron]", "Sr2": "6 Se (2 at 3.08 and 4 at 3.09 Å) [SrSe₆ octahedron, angles 87 to 93°]", "Pu": "6 Se (2 at 2.90 and 4 at 2.96 Å) [PuSe₆ octahedron, angles 87 to 93°]", "Se1": "1 Li at 2.90 Å, 2 Pu at 2.96 Å and 3 Sr (1 at 3.08 and 2 at 3.10 Å)", "Se2": "1 Pu at 2.90 Å, 2 Li at 2.98 Å and 3 Sr (1 at 3.07 and 2 at 3.09 Å)"}, "lowest_mixture_of_other_formulas": [{"formula": "SrPu2Se4", "space_group": "I-42d", "share_of_atoms": 0.438, "formation_energy_eV_per_atom": -2.066, "structure_is_by_analogy": true}, {"formula": "SrSe", "space_group": "Fm-3m", "share_of_atoms": 0.375, "formation_energy_eV_per_atom": -2.388, "structure_is_from": "the Materials Project"}, {"formula": "Li2Se", "space_group": "Fm-3m", "share_of_atoms": 0.188, "formation_energy_eV_per_atom": -1.42, "structure_is_from": "the Materials Project"}], "energy_above_that_mixture_meV_per_atom": 54}, "notes_on_the_results": {"notes": ["Through its 6 Se, Li shares edges with 2 Li, 6 Sr and 4 Pu, and corners with 6 Sr. Through its 6 Se, Sr1 shares edges with 4 Li, 6 Sr and 2 Pu, and corners with 6 Pu. Through its 6 Se, Sr2 shares edges with 2 Li, 6 Sr and 4 Pu, and corners with 6 Li. Through its 6 Se, Pu shares edges with 4 Li, 6 Sr and 2 Pu, and corners with 6 Sr.", "The formation energy is relative to bcc Li, fcc Sr (ferromagnetic in r²SCAN+rVV10, unlike the real metal; the moments lower that metal by about 8 meV per Sr atom), distorted δ-Pu (not its usual form, antiferromagnetic in r²SCAN+rVV10, unlike the real metal) and trigonal Se.", "The magnetic order is undecided, since the lowest states are too close to rank with confidence.", "Its gap is called direct or indirect in the zone of the magnetic cell, which is twice as large as the crystal's primitive cell and folds its bands. r²SCAN puts the filled 5f levels of plutonium too high and the empty ones too low, so the real gap may be much wider than r²SCAN's."]}, "run_times": {"relaxation_and_ground_state": ["The learned potential PET-OMat, first guess at the structure, which DFT may not use (8 atoms): 7 s on 4 vCPUs (AMD EPYC).", "r²SCAN+rVV10 single point, 7 runs (8 atoms, spin-polarised): from 63 s (60 k-points, light settings) to 1.8 min (64 k-points, light settings) on 4 vCPUs (Intel Xeon), summing to 8.9 min.", "r²SCAN+rVV10 single point, 12 runs (spin-polarised): from 33 s (16 atoms, 30 k-points, light settings) to 5.0 min (16 atoms, 100 k-points) on 16 vCPUs, summing to 19 min.", "r²SCAN+rVV10 relaxation, 3 runs (spin-polarised): from 60 s to 4.6 min (both of those: 16 atoms, 40 k-points, 2 steps) on 16 vCPUs (Intel Xeon), summing to 7.3 min.", "r²SCAN+rVV10 single point with band energies, 4 runs (16 atoms, spin-polarised): from 33 s (36 k-points, bands at 10 k-points) to 2.2 min (100 k-points, bands at 108 k-points) on 16 vCPUs (Intel Xeon), summing to 6.0 min.", "r²SCAN+rVV10+SOC single point with band energies (16 atoms, 36 k-points, bands at 10 k-points): 9.6 min on 16 vCPUs (Intel Xeon).", "Together these used 12 vCPU-hours."]}}